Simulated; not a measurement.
{"formula": "WMoS4", "space_group": "P-6m2", "property": "pair of antisites", "of": {"defect": "Mo and W on each other's sites", "charge": 0}, "method": {"name": "r²SCAN+rVV10 supercell, relaxed in a fixed cell", "program": "dft", "known_error": "It wasn't checked against measurement; in seven tests a larger cell changed it by up to 0.34 eV, and may change it by more where the two atoms aren't neighbours or leave their sites."}, "notes": ["Two nearby atoms of unlike elements, from among Mo and W, were exchanged in a supercell of 72 atoms that repeats every 11.0 Å, and all atoms were relaxed in the fixed cell.", "Only the neutral defect was calculated, though in a crystal with a gap a charged one may cost less.", "The values leave out spin–orbit coupling."], "caution": "Some of these results are doubtful; see the notes after them.", "values": {"energy_to_exchange_two_nearby_atoms_eV": -0.04}, "structure": {"cell": {"a": 3.171, "c": 12.464}, "sites": [["W", "1a", 0, 0, 0], ["Mo", "1d", "1/3", "2/3", 0.5], ["S", "2g", 0, 0, 0.3751], ["S", "2h", "1/3", "2/3", 0.1253]], "relaxed_in": "r²SCAN+rVV10", "starting_structure": "a calculated one from the Alexandria database"}, "ground_state": {"method": "r²SCAN+rVV10", "program": "dft", "energy_above_hull_meV_per_atom": 0, "magnetic_order": "none"}, "notes_on_the_results": {"notes": ["The cheapest pair is Mo–W (6.50 Å), whose exchange takes −0.04 eV. Since that is below zero, the crystal is lower with some atoms exchanged than in this order.", "The mean distance to the atoms that were nearest to each site goes from 2.40 to 2.40 Å with W on Mo's site (6 S) and from 2.41 to 2.41 Å with Mo on W's site (6 S).", "The crystal's gap in r²SCAN+rVV10 is 0.99 eV, and the swap leaves no level deep in it, and no free electrons or holes.", "A learned potential (PET-OMat) gave DFT its first guesses, and found no other low minimum by pushing the atoms around this pair, leaving aside any in which it goes back. Also relaxed: Mo–W (7.23 Å), at the same energy.", "The remaining notes are on the crystal's structure and ground state.", "The crystal's relaxation began in space group P3m1 with 6 atoms in the primitive cell, and ended within 0.03 Å of the higher symmetry of space group P-6m2.", "At its size, the gap in r²SCAN+rVV10 is typically 20 to 40% too narrow, by our tests, and can be under half the real one."]}, "run_times": {"this_property": ["The learned potential PET-OMat, relaxations of a supercell with an antisite pair (72 atoms, 2 defect positions): 25 s on 16 vCPUs (Intel Xeon).", "r²SCAN+rVV10 relaxation in a fixed cell, 3 runs (72 atoms, 12 k-points): from 42 s (4 steps) to 68 s (5 steps) on 16 vCPUs (AMD EPYC), summing to 2.6 min.", "r²SCAN+rVV10 single point, 6 runs (72 atoms): from 47 s (12 k-points, spin-polarised) to 70 s (48 k-points) on 16 vCPUs (AMD EPYC), summing to 5.9 min.", "r²SCAN+rVV10 single point (6 atoms, 576 k-points): 9 s on 4 vCPUs (AMD EPYC).", "Together these used 2.4 vCPU-hours.", "Its runs, timed or not, include those on the perfect crystal."]}}